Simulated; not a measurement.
{"formula": "Li2Ta4O11", "space_group": "R-3c", "property": "Seebeck coefficient against doping and temperature", "of": {"carriers": "electrons"}, "method": {"name": "Boltzmann equation at a constant relaxation time, on HSE06's bands with spin–orbit coupling, as our own script fitted them to its levels and r²SCAN's", "program": "The DFT code and BoltzTraP2 26.3.1", "known_error": "In our only tests with gaps over 1 eV in r²SCAN, on three oxides and TiCoSb, whose gaps reach 2.2 eV, it fell short of all 14 measured coefficients, typically by a third. Our checks add no k-points between the lines that a note describes, so a value can occasionally be off by several times what they show, above all where many bands cross near an edge, as in a supercell."}, "notes": ["Each mass is that of one parabolic band with as many electrons and the same conductivity or Seebeck coefficient.", "The values without an axis are for grains of all orientations side by side.", "While one sign of carrier conducts, the coefficient depends on how the relaxation time changes with energy, and not on its length. The second set of values has scattering in proportion to the density of states, which in doped crystals missed measurements by more, nearly always falling short, and sometimes had the wrong sign.", "The highest power factor is sought among the dopings of 10¹⁷ to 10²¹ per cm³ that give the coefficient the carriers' own sign, and leave the Fermi level within 0.5 eV of the gap.", "Doping only moves the Fermi level in the static crystal's bands, which is crude at 10²¹ per cm³. Phonon drag and polarons are left out, and whether the crystal can be so doped or so heated isn't calculated.", "The remaining notes are on the crystal's structure and ground state.", "In a wide-gap oxide of Ti, V, Nb, Ta, Mo or W, the gap in r²SCAN is typically 0 to 15% below the measured edge of absorption, by our tests.", "With spin–orbit coupling a gap in r²SCAN is usually too narrow, so it needn't be nearer the real one than the gap without."], "values": {"net_doping_per_cm3": [1e+18, 1e+19, 1e+20, 1e+21], "seebeck_coefficient_microvolt_per_K": {"300 K": [-643, -445, -251, -79], "600 K": [-710, -512, -314, -117], "900 K": [-742, -543, -345, -146]}, "seebeck_coefficient_with_scattering_by_density_of_states_microvolt_per_K": {"300 K": [-589, -391, -200, -53], "600 K": [-672, -474, -278, -93], "900 K": [-714, -516, -318, -124]}, "seebeck_coefficient_by_axis_microvolt_per_K": {"a": {"300 K": [-643, -445, -251, -80], "600 K": [-711, -513, -315, -119], "900 K": [-743, -545, -346, -148]}, "c": {"300 K": [-642, -444, -250, -78], "600 K": [-708, -510, -312, -115], "900 K": [-740, -541, -343, -144]}}, "conductivity_over_relaxation_time_1e18_per_ohm_m_s": {"300 K": [0.021, 0.21, 2.0, 17], "600 K": [0.016, 0.16, 1.6, 13], "900 K": [0.013, 0.13, 1.2, 11]}, "conductivity_over_relaxation_time_by_axis_1e18_per_ohm_m_s": {"a": {"300 K": [0.017, 0.17, 1.7, 14], "600 K": [0.014, 0.14, 1.3, 11], "900 K": [0.011, 0.11, 1.0, 9.0]}, "c": {"300 K": [0.028, 0.28, 2.7, 23], "600 K": [0.022, 0.22, 2.1, 18], "900 K": [0.017, 0.17, 1.7, 14]}}, "fermi_level_above_the_conduction_band_bottom_eV": {"300 K": [-0.13, -0.07, 0.0, 0.1], "600 K": [-0.32, -0.2, -0.08, 0.07], "900 K": [-0.53, -0.35, -0.17, 0.04]}, "conductivity_mass_in_electron_masses": {"300 K": [1.4, 1.4, 1.4, 1.6], "600 K": [1.7, 1.7, 1.7, 2.1], "900 K": [2.2, 2.2, 2.3, 2.7]}, "seebeck_mass_in_electron_masses": {"300 K": [3.2, 3.2, 3.2, 2.7], "600 K": [2.7, 2.7, 2.6, 2.2], "900 K": [2.3, 2.3, 2.3, 2.0]}, "highest_power_factor_over_relaxation_time_1e10_W_per_m_K2_s": {"300 K": 16, "600 K": 23, "900 K": 25}, "doping_at_that_power_factor_per_cm3": {"300 K": 3e+20, "600 K": 4e+20, "900 K": 6e+20}, "seebeck_coefficient_at_that_power_factor_microvolt_per_K": {"300 K": -158, "600 K": -186, "900 K": -193}, "gap_of_these_bands_eV": 4.89}, "structure": {"cell": {"a": 6.219, "c": 36.579}, "sites": [["Li", "12c", 0, 0, 0.1476], ["Ta", "6b", 0, 0, 0], ["Ta", "18e", 0.3586, 0, 0.25], ["O", "12c", 0, 0, 0.0933], ["O", "18e", 0.756, 0, 0.25], ["O", "36f", 0.0575, 0.2872, 0.531]], "relaxed_in": "r²SCAN", "starting_structure": "a calculated one from the Materials Project"}, "ground_state": {"method": "r²SCAN", "program": "dft", "energy_above_hull_meV_per_atom": 31, "magnetic_order": "none"}, "notes_on_the_results": {"notes": ["The bands are r²SCAN's, corrected by a fit to HSE06's own levels at 34 k-points. Near the edges the fit misses a point that is left out of it by about 3 meV, on average.", "The bands have a gap of 4.89 eV, against a gap of 3.85 eV in r²SCAN with spin–orbit coupling.", "The sums count the calculated bands' states within 1.2 eV of the band edges, with BoltzTraP2's limit on the Fermi function's argument (fd._FD_XMAX) set to 60. For the second set, our script finds the mean squared velocity at each energy in bins of 0.005 meV, on up to eight randomly shifted k-meshes.", "BoltzTraP2 interpolated the bands from 1,045 k-points that symmetry leaves distinct, and misses further points near the edges by about 1 meV. The crystal's lattice planes lie up to 12.2 Å apart, so each k-point near a band edge was put on a line of 16 across the zone, at right angles to those planes. As a check, the sums were repeated with lines of half as many, and with a Fourier series that is smoother from one line to the next, each time with other random shifts. That changes the given tables of Seebeck coefficients and conductivities by 1% or less, with a coefficient's size taken as at least 86 μV/K and at most 500."]}, "run_times": {"this_property": ["r²SCAN+SOC single point with band energies, 7 runs (34 atoms, 32 k-points): from 17 s (bands at 4 k-points) to 67 s (bands at 44 k-points) on 16 vCPUs (AMD EPYC), summing to 4.1 min.", "Gaussian-process model of a hybrid's correction to the bands, 3 runs: 1 to 2 s each on 4 vCPUs (AMD EPYC), summing to 5 s.", "HSE06+SOC single point with band energies, 5 runs (34 atoms, 16 k-points, bands at 6 k-points, light settings): 2.3 to 2.8 min each on 32 vCPUs (AMD EPYC), summing to 13 min.", "r²SCAN+SOC single point with band energies, 16 runs (34 atoms, 32 k-points): from 57 s (bands at 58 k-points) to 11 min (bands at 59 k-points) on 16 vCPUs (Intel Xeon), summing to 51 min.", "BoltzTraP2, band interpolation and Boltzmann transport, 3 runs (34 atoms, 28 bands): from 33 s (529 irreducible k-points) to 35 s (1,045 irreducible k-points) on 4 vCPUs (AMD EPYC), summing to 1.7 min.", "Together these used 22 vCPU-hours."]}}